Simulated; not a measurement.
{"conductor": "MoP (WC type)", "space_group": "P-6m2 (187)", "shape": "a free-standing (11-20) film", "atoms_in_the_bare_cut's_repeat": "Mo7P7", "cover_on_the_upper_face": "Cl", "nominal_thickness_nm_at_r²SCAN's_lattice": 1.13, "series": ["The (11-20) films of MoP (WC type), with Cl on the upper face", "Covers on the 1.13 nm (11-20) film of MoP (WC type)"], "about": "The ballistic conductance counts the channels that are open along the current, with the atoms at rest. It's the most that this perfect periodic structure could pass, with ideal contacts, and isn't a resistivity: a real line conducts far less once it's longer than a mean free path, and roughness can scatter its surface's states most.", "method": "Plane-wave PAW DFT in VASP, in r²SCAN, PBEsol, RPBE and PBEsol+SOC, at 450 eV, with the datasets P, Cl and Mo_pv, about 13 Å of vacuum and no dipole correction. The structure is r²SCAN's, and in PBEsol and RPBE it's scaled evenly to that method's own bulk volume, without being relaxed again. PBEsol+SOC adds spin–orbit coupling to PBEsol's converged potential from a run with no spin, without further self-consistency. The self-consistent run, which gives the work function, has a Gaussian smearing of 0.06 eV, and k-points that span 60 Å or more. In its fixed potential we took the bands and their slopes at 135 k-points in r²SCAN. Our own script then continued each level linearly across its cell of that mesh, found the chemical potential at 300 K, and averaged the number of open channels over the electrons' energies. The bulk's values are calculated likewise, along the same direction. The nominal thickness is that of a layer that holds the conductor's atoms at the bulk's mean volume for an atom. The adsorption energy is over the bare film and half of a molecule of Cl2, at 0 K and with no zero-point energy, so a negative one binds. 1 fΩ m² is 10⁻¹⁵ Ω m², and one quantum is 77.5 µS.", "structure_found_by": "It's a flat cut through the crystal. It keeps r²SCAN's bulk lattice along its plane, in the shortest repeat. PBEsol relaxed all its atoms, both as cut and from a shaken start with no symmetry. The shaken one ended no lower, to within 6 meV, so r²SCAN then relaxed the other. Longer repeats and other packings weren't searched, so it needn't be the lowest form, and a real film might reconstruct or break up. One Cl atom in each repeat was then set on the upper face at 6 places in turn, and the whole film was shaken and relaxed in PBEsol. Those ended up to 1.24 eV apart, and r²SCAN relaxed the lowest, in any symmetry that it nearly had and that cost it no energy. It did the same for the next that was over 0.02 eV higher, and this is the lower of the two. Other coverages, other orders and starts beneath the face weren't tried. The cover has one atom in each repeat of the bare film, or 5.6 per nm². It's perfectly ordered, so it changes the bands but scatters nothing. Its atoms lie 3.2 Å apart, in rows that are 5.6 Å apart and run at 0° to [0001] and 90° to [1-100]. r²SCAN's relaxation has 0.1 eV of smearing, and k-points that span 40 Å or more. With those it also tried a start with parallel moments and one with mixed signs. The cell is 0.023 eV lower with moments, so it was relaxed again with them, and the other methods start from those. Each method's final run also started from larger moments, whose state is taken, with no further relaxation, if it's over 3 meV lower. Another magnetic order may be lower still. The bare film, with which it's compared, is magnetic.", "tests": "Our sums gave free electrons' exact conductance within 1% in one, two and three dimensions, but they can miscount at a node or a small gap, usually upwards, unless the mesh there is very fine. Several metals' bulk conductances are within about 1% of those that a second code, our DFT code, gave by another method, and CoSi's and CuAl2's within 3%. A finer mesh moved most tested bulks' by at most about 1%. In seven films, of Cu, Ru, Mo, NiAl, MoP, CoSi and NbAs, a cutoff of 600 eV, 5 Å more vacuum, denser k-points or a finer mesh for the bands moved r²SCAN's conductance by at most 1.1%, its excess energy by 0.4% and its work function by 0.03 eV (0.7%). ", "lab_check": "The conductance hasn't been checked against measurements. The work functions missed our check, on 24 clean faces of ten elements, in films of 1.5 nm or more, against Derry, Kern and Worth's recommended values (as arXiv:1902.07811 quotes them). On average r²SCAN's were 0.28 eV (5.9%) off, PBEsol's 0.20 eV (4.2%) and RPBE's 0.41 eV (8.7%), mostly too low, where our mark was 5%. Their changes between faces were 38 to 43% off, against a mark of 35%, though about 89% had the right sign.", "doubts": ["Some of these results are doubtful; see the notes after them."], "results": {"r²SCAN": {"ballistic_conductance_along": {"[0001]": {"in_quanta_of_2e2_over_h_per_nm_of_width": 6.8, "per_area_of_the_cross_section_per_fOhm_m2": 0.465, "the_bulk's_per_fOhm_m2": 0.734, "over_the_bulk's": 0.633, "over_the_bare_film's": 1.01, "quanta_with_the_chemical_potential_shifted_by_eV": {"-0.2": 6.56, "-0.1": 6.45, "+0.1": 7.76, "+0.2": 7.11}, "percent_in_the_up_spin": 58, "conductivity_over_the_bulk's_if_all_states_had_one_lifetime": 0.417}, "[1-100]": {"in_quanta_of_2e2_over_h_per_nm_of_width": 4.1, "per_area_of_the_cross_section_per_fOhm_m2": 0.28, "the_bulk's_per_fOhm_m2": 0.593, "over_the_bulk's": 0.472, "over_the_bare_film's": 0.941, "quanta_with_the_chemical_potential_shifted_by_eV": {"-0.2": 4.03, "-0.1": 3.72, "+0.1": 4.27, "+0.2": 3.32}, "percent_in_the_up_spin": 56, "conductivity_over_the_bulk's_if_all_states_had_one_lifetime": 0.207}}, "density_of_states_at_the_chemical_potential_per_eV_and_atom_of_the_conductor": 0.426, "the_bulk's_density_of_states": 0.369, "mean_of_the_two_faces'_work_functions_eV": 4.73, "adsorption_energy_eV_per_atom": -2.7, "moments_in_the_atoms'_spheres_muB": {"least": -0.03, "most": 1.41, "sum": 1.94}}, "PBEsol": {"lengths_scaled_by": 0.993, "ballistic_conductance_along": {"[0001]": {"in_quanta_of_2e2_over_h_per_nm_of_width": 7.96, "per_area_of_the_cross_section_per_fOhm_m2": 0.548, "the_bulk's_per_fOhm_m2": 0.758, "over_the_bulk's": 0.723, "over_the_bare_film's": 1.23, "quanta_with_the_chemical_potential_shifted_by_eV": {"-0.2": 6.23, "-0.1": 6.08, "+0.1": 6.84, "+0.2": 6.69}, "percent_in_the_up_spin": 49, "conductivity_over_the_bulk's_if_all_states_had_one_lifetime": 0.332}, "[1-100]": {"in_quanta_of_2e2_over_h_per_nm_of_width": 4.74, "per_area_of_the_cross_section_per_fOhm_m2": 0.326, "the_bulk's_per_fOhm_m2": 0.62, "over_the_bulk's": 0.527, "over_the_bare_film's": 1.44, "quanta_with_the_chemical_potential_shifted_by_eV": {"-0.2": 3.67, "-0.1": 3.8, "+0.1": 3.97, "+0.2": 4.54}, "percent_in_the_up_spin": 50, "conductivity_over_the_bulk's_if_all_states_had_one_lifetime": 0.178}}, "density_of_states_at_the_chemical_potential_per_eV_and_atom_of_the_conductor": 0.839, "the_bulk's_density_of_states": 0.384, "mean_of_the_two_faces'_work_functions_eV": 4.76, "adsorption_energy_eV_per_atom": -2.7, "moments_in_the_atoms'_spheres_muB": {"least": 0.0, "most": 0.06, "sum": 0.09}}, "RPBE": {"lengths_scaled_by": 1.0061, "ballistic_conductance_along": {"[0001]": {"in_quanta_of_2e2_over_h_per_nm_of_width": 7.09, "per_area_of_the_cross_section_per_fOhm_m2": 0.482, "the_bulk's_per_fOhm_m2": 0.737, "over_the_bulk's": 0.655, "over_the_bare_film's": 1.18, "quanta_with_the_chemical_potential_shifted_by_eV": {"-0.2": 6.34, "-0.1": 6.25, "+0.1": 6.83, "+0.2": 6.47}, "percent_in_the_up_spin": 48, "conductivity_over_the_bulk's_if_all_states_had_one_lifetime": 0.329}, "[1-100]": {"in_quanta_of_2e2_over_h_per_nm_of_width": 4.2, "per_area_of_the_cross_section_per_fOhm_m2": 0.286, "the_bulk's_per_fOhm_m2": 0.597, "over_the_bulk's": 0.479, "over_the_bare_film's": 1.31, "quanta_with_the_chemical_potential_shifted_by_eV": {"-0.2": 3.68, "-0.1": 3.67, "+0.1": 4.16, "+0.2": 4.14}, "percent_in_the_up_spin": 48, "conductivity_over_the_bulk's_if_all_states_had_one_lifetime": 0.157}}, "density_of_states_at_the_chemical_potential_per_eV_and_atom_of_the_conductor": 0.729, "the_bulk's_density_of_states": 0.408, "mean_of_the_two_faces'_work_functions_eV": 4.63, "adsorption_energy_eV_per_atom": -2.2, "moments_in_the_atoms'_spheres_muB": {"least": 0.0, "most": 0.3, "sum": 0.5}}, "PBEsol+SOC": {"lengths_scaled_by": 0.993, "ballistic_conductance_along": {"[0001]": {"in_quanta_of_2e2_over_h_per_nm_of_width": 7.81, "per_area_of_the_cross_section_per_fOhm_m2": 0.538, "the_bulk's_per_fOhm_m2": 0.757, "over_the_bulk's": 0.71, "over_the_bare_film's": 1.24, "quanta_with_the_chemical_potential_shifted_by_eV": {"-0.2": 6.22, "-0.1": 6.08, "+0.1": 6.71, "+0.2": 6.73}, "conductivity_over_the_bulk's_if_all_states_had_one_lifetime": 0.326}, "[1-100]": {"in_quanta_of_2e2_over_h_per_nm_of_width": 4.72, "per_area_of_the_cross_section_per_fOhm_m2": 0.325, "the_bulk's_per_fOhm_m2": 0.619, "over_the_bulk's": 0.525, "over_the_bare_film's": 1.38, "quanta_with_the_chemical_potential_shifted_by_eV": {"-0.2": 3.56, "-0.1": 3.77, "+0.1": 3.92, "+0.2": 4.55}, "conductivity_over_the_bulk's_if_all_states_had_one_lifetime": 0.173}}, "density_of_states_at_the_chemical_potential_per_eV_and_atom_of_the_conductor": 0.84, "the_bulk's_density_of_states": 0.385}}, "agreement_on_the_conductance_per_area": {"[0001]": {"range_across_methods_as_percent_of_their_mean": 16, "it_is": "below the bulk's in every method"}, "[1-100]": {"range_across_methods_as_percent_of_their_mean": 15, "it_is": "below the bulk's in every method"}}, "inside_the_film": {"about": "In r²SCAN. The shares of the conductance along [0001] weigh each state by its projections on the atoms' spheres, which favour d orbitals.", "layers": 7, "spacings_of_the_top_layers_in_the_bulk_and_here_A": [[1.618, 1.621], [1.618, 1.591], [1.618, 1.629]], "the_cover": {"atoms_per_nm2": 5.6, "height_over_the_conductor's_highest_atom_A": 1.55, "bonds_within_1.25_times_its_shortest_A": {"Mo": [2.47, 2.47]}, "percent_of_the_conductance": 1.1}, "percent_of_the_conductance_by_layer_from_the_top": [["MoP", 17.0], ["MoP", 12.3], ["MoP", 12.7], ["MoP", 14.5], ["MoP", 10.9], ["MoP", 13.2], ["MoP", 18.3]]}, "structure_in_r²SCAN": {"repeat_A": [[3.1801, 0.0, 0.0], [0.0, 5.6048, 0.0]], "currents'_directions": {"[0001]": [1.0, 0.0, 0.0], "[1-100]": [0.0, 1.0, 0.0]}, "atoms_A": [["P", 1.591, 1.947, 7.316], ["Mo", 0.001, 0.14, 7.687], ["P", 1.591, 4.605, 9.071], ["Mo", 0.001, 2.762, 9.081], ["P", 1.591, 1.823, 10.682], ["Mo", 0.001, -0.045, 10.685], ["P", 1.591, 4.647, 12.318], ["Mo", 0.001, 2.77, 12.297], ["P", 1.591, 1.827, 13.91], ["Mo", 0.001, -0.033, 13.963], ["P", 1.591, 4.615, 15.549], ["Mo", 0.001, 2.751, 15.506], ["P", 1.591, 1.945, 17.217], ["Mo", 0.001, 0.063, 17.08], ["Cl", 1.591, 4.827, 18.77]], "their_moments_muB": [0.02, 1.4, -0.03, 0.12, 0.0, 0.04, 0.0, 0.06, 0.0, 0.01, -0.01, 0.02, -0.02, 0.3, 0.0]}, "notes_on_the_results": {"doubts": ["It has moments in r²SCAN, unlike the bulk in these runs. r²SCAN tends to overestimate a metal's moments, so they may be too large or spurious.", "The methods differ by over half on the largest moment, which is part of their spread.", "PBEsol's state has some spin, which PBEsol+SOC leaves out, so their difference needn't have the size, or even the sign, of spin–orbit coupling's own effect.", "Cl atoms this close in their rows probably repel one another, so they bind more weakly than in a sparser cover, and their overlap may be much of the change in conductance.", "Of the bare film. In PBEsol and RPBE the conductance changes by over half within 0.1 eV of the chemical potential, so a small error in the levels would move it much."]}, "run_times": ["r²SCAN relaxation of a bulk crystal, in VASP, 2 runs (2 atoms): 23 to 80 s each on 16 vCPUs (AMD EPYC).", "r²SCAN bands of a bulk crystal, in VASP (2 atoms): 307 s on 16 vCPUs (AMD EPYC).", "PBEsol relaxation of a bulk crystal, in VASP, 2 runs (2 atoms): 12 to 25 s each on 16 vCPUs (AMD EPYC).", "PBEsol bands of a bulk crystal, in VASP (2 atoms): 85 s on 16 vCPUs (Intel Xeon).", "RPBE relaxation of a bulk crystal, in VASP, 2 runs (2 atoms): 9 to 28 s each on 16 vCPUs (AMD EPYC).", "RPBE bands of a bulk crystal, in VASP (2 atoms): 112 s on 16 vCPUs (AMD EPYC).", "PBEsol bands with spin–orbit coupling of a bulk crystal, in VASP (2 atoms): 344 s on 16 vCPUs (AMD EPYC).", "PBEsol relaxation of a film, in VASP, 10 runs (14 to 15 atoms): 89 to 3,128 s each on 16 vCPUs (AMD EPYC, Intel Xeon).", "r²SCAN relaxation of a film, in VASP, 6 runs (14 to 15 atoms): 899 to 2,646 s each on 16 vCPUs (AMD EPYC, Intel Xeon).", "r²SCAN single point of a film, in VASP, 9 runs (14 to 15 atoms): 386 to 2,118 s each on 16 vCPUs (AMD EPYC, Intel Xeon).", "r²SCAN relaxation of a film, in VASP, which ended unfinished, 3 runs (14 to 15 atoms): 2,471 to 3,392 s each on 16 vCPUs (AMD EPYC, Intel Xeon).", "r²SCAN bands of a film, in VASP, 2 runs (14 to 15 atoms): 3,392 to 4,371 s each on 16 vCPUs (AMD EPYC, Intel Xeon).", "r²SCAN single point of a bulk crystal, in VASP (2 atoms): 235 s on 16 vCPUs (AMD EPYC).", "PBEsol bands of a film, in VASP, 2 runs (14 to 15 atoms): 1,809 to 2,158 s each on 16 vCPUs (AMD EPYC).", "PBEsol single point of a film, in VASP, 3 runs (14 to 15 atoms): 661 to 839 s each on 16 vCPUs (AMD EPYC, Intel Xeon).", "PBEsol single point of a bulk crystal, in VASP (2 atoms): 44 s on 16 vCPUs (Intel Xeon).", "RPBE bands of a film, in VASP, 2 runs (14 to 15 atoms): 1,528 to 2,191 s each on 16 vCPUs (AMD EPYC, Intel Xeon).", "RPBE single point of a film, in VASP, 3 runs (14 to 15 atoms): 680 to 916 s each on 16 vCPUs (AMD EPYC, Intel Xeon).", "RPBE single point of a bulk crystal, in VASP (2 atoms): 84 s on 16 vCPUs (Intel Xeon).", "PBEsol bands with spin–orbit coupling of a film, in VASP, 2 runs (14 to 15 atoms): 2,958 to 4,512 s each on 16 vCPUs (AMD EPYC, Intel Xeon).", "PBEsol relaxation of a film, in VASP, which ended unfinished (15 atoms): 3,089 s on 16 vCPUs (AMD EPYC).", "r²SCAN relaxation of a molecule, in VASP, 2 runs (2 atoms): 20 to 36 s each on 16 vCPUs (Intel Xeon).", "r²SCAN single point of a molecule, in VASP (2 atoms): 18 s on 16 vCPUs (AMD EPYC).", "PBEsol relaxation of a molecule, in VASP, 2 runs (2 atoms): 10 to 11 s each on 16 vCPUs (Intel Xeon).", "PBEsol single point of a molecule, in VASP (2 atoms): 6 s on 16 vCPUs (Intel Xeon).", "RPBE relaxation of a molecule, in VASP, 2 runs (2 atoms): 8 to 14 s each on 16 vCPUs (AMD EPYC).", "RPBE single point of a molecule, in VASP (2 atoms): 9 s on 16 vCPUs (AMD EPYC)."]}